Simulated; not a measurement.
{"formula": "Y6Ga2S3", "space_group": "C2/m", "property": "plasma frequency and Fermi velocity", "method": {"name": "r²SCAN", "program": "The DFT code and BoltzTraP2 26.3.1", "known_error": "In our tests on 28 metals, its plasma frequencies missed the measured ones by 13% in the median and were mostly too high, most of all in the magnets Fe and FeSn, at 1.7 and 2.6 times the measured."}, "notes": ["BoltzTraP2 interpolated the bands from 4732 irreducible k-points. The sums over the Fermi surface are at 300 K, without spin–orbit coupling. The plasma frequency is Drude's, unscreened. All electrons are taken to have one mean free path λ, which isn't calculated. Correlations that make electrons heavier are left out."], "values": {"plasma_frequency_eV": 2.13, "rms_fermi_velocity_1e5_m_per_s": 2.8, "resistivity_times_mean_free_path_1e-16_ohm_m2": 32.9, "lowest_plasma_frequency_eV": 2.01, "highest_plasma_frequency_eV": 2.34, "resistivity_times_mean_free_path_along_best_axis_1e-16_ohm_m2": 28.2, "resistivity_times_mean_free_path_along_worst_axis_1e-16_ohm_m2": 37.4}, "structure": {"cell": {"a": 6.774, "b": 11.726, "c": 7.175, "beta": 108.4}, "sites": [["Y", "4i", 0.2544, 0, 0.261], ["Y", "8j", 0.2486, 0.166, 0.7423], ["Ga", "4g", 0, 0.1661, 0], ["S", "2c", 0, 0, 0.5], ["S", "4h", 0, 0.3318, 0.5]], "relaxed_in": "r²SCAN", "starting_structure": "a calculated one from the Alexandria database"}, "ground_state": {"method": "r²SCAN", "program": "dft", "energy_above_hull_meV_per_atom": 87, "magnetic_order": "none"}, "notes_on_the_results": {"notes": ["The plasma frequency is 2.34 eV at 14° from a, 2.02 along b and 2.01 at 14° from the normal to the ab plane, with a root mean square of 2.13. On their own k-mesh, these sums have 0.55 states per eV and atom at the Fermi level.", "The resistivity times λ is 28.2 × 10⁻¹⁶ Ω m² at 11° from a, 34.5 along b and 37.4 at 11° from the normal to the ab plane, with a harmonic mean of 32.9."]}, "run_times": {"this_property": ["r²SCAN single point with band energies, 10 runs (11 atoms, 180 k-points): from 9 s (bands at 84 k-points) to 56 s (bands at 2,366 k-points) on 16 vCPUs (AMD EPYC), summing to 4.2 min.", "BoltzTraP2, band interpolation and Boltzmann transport, 4 runs (11 atoms, 5 bands): from 3 s (84 irreducible k-points) to 13 s (1,590 irreducible k-points) on 4 vCPUs (AMD EPYC), summing to 23 s.", "BoltzTraP2, band interpolation and Boltzmann transport (11 atoms, 5 bands, 4,732 irreducible k-points): 50 s on 32 vCPUs (AMD EPYC).", "Together these used 96 vCPU-minutes."]}}